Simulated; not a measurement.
{"formula": "Ca3Y3AgS8", "space_group": "R-3m", "property": "Bader charges", "method": {"name": "r²SCAN, with Bader's analysis of the density", "program": "our DFT code", "known_error": "In our tests on over 100 crystals, our DFT code's and VASP's mean charges of an element differed by 0.01 e in the median, and by about 0.3 e at most, in perchlorates, where our DFT code's match a calculation with all the electrons."}, "notes": ["Sites are numbered by element in the order of the structure's list, and are given only where an element's atoms differ by 0.05 e or more.", "A Bader charge is not an oxidation state: in a salt it's usually smaller, and in an alloy it also counts how the atoms share the space.", "Our own script averages the atoms' charges, and gives any maximum of the density on a bond between two like atoms of a non-metal or metalloid to those atoms.", "The remaining notes are on the crystal's structure and ground state.", "r²SCAN puts Cu's and Ag's filled d levels too high, so such a compound's gap is typically 0.6 to 1.1 eV too narrow, and can close."], "structure": {"cell": {"a": 7.891, "c": 19.475}, "sites": [["Ag", "3a", 0, 0, 0], ["Ca", "9d", 0.5, 0, 0.5], ["Y", "9e", 0.5, 0, 0], ["S", "6c", 0, 0, 0.2522], ["S", "18h", 0.1624, 0.8376, 0.5864]], "relaxed_in": "r²SCAN", "starting_structure": "a calculated one from the Alexandria database"}, "values": {"mean_charges_e": {"Ag": 0.43, "Ca": 1.53, "Y": 2.03, "S": -1.39}, "charges_of_unlike_sites_e": {"S1": -1.47, "S2": -1.36}, "mean_basin_volumes_Å3": {"Ag": 18.9, "Ca": 13.4, "Y": 14.4, "S": 30.9}}, "ground_state": {"method": "r²SCAN", "program": "our DFT code", "energy_above_hull_meV_per_atom": 98, "magnetic_order": "none"}, "run_times": {"this_property": ["Our DFT code, r²SCAN single point with Bader charges (15 atoms, 5×5×5 k-mesh): 15 s on 4 vCPUs (AMD EPYC)."]}}